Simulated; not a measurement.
{"formula": "K2HgZnAs2", "space_group": "P-6m2", "property": "band gap", "method": {"name": "HSE06, without phonons or spin–orbit coupling, but for the values that name the coupling", "program": "dft", "known_error": "In our tests HSE06 closed several narrow gaps, of up to 0.3 eV, and an optical one of 0.75 eV. A zero can also be false where the real crystal has a lower symmetry."}, "notes": ["The change that spin–orbit coupling makes to the gap is from HSE06 made self-consistent with it.", "A gap that the coupling opens usually lies between inverted bands."], "caution": "The crystal's structure or ground state is in some doubt; see the notes after the results.", "structure": {"cell": {"a": 4.391, "c": 9.927}, "sites": [["K", "2g", 0, 0, 0.2521], ["Hg", "1c", "1/3", "2/3", 0], ["Zn", "1f", "2/3", "1/3", 0.5], ["As", "1d", "1/3", "2/3", 0.5], ["As", "1e", "2/3", "1/3", 0]], "relaxed_in": "r²SCAN+rVV10", "starting_structure": "a calculated one from the Open Quantum Materials Database"}, "values": {"band_gap_eV": 0.0, "band_gap_with_spin_orbit_eV": 0.28}, "ground_state": {"method": "r²SCAN+rVV10", "program": "dft", "energy_above_hull_meV_per_atom": 35, "band_gap_eV": 0.0, "band_gap_with_spin_orbit_eV": 0.0, "magnetic_order": "none"}, "notes_on_the_results": {"notes": ["The bands touch, cross or nearly do, so any gap is under 0.05 eV.", "The band edges aren't followed once the gap has closed, so how far the bands overlap or have crossed is unknown.", "The remaining notes are on the crystal's structure and ground state.", "The ground state's bands, in r²SCAN+rVV10, touch or overlap only slightly, and that functional can close a real gap."]}, "run_times": {"this_property": ["HSE06 single point with band energies (6 atoms, 108 k-points, bands at 3 k-points): 48 s on 16 vCPUs (Intel Xeon).", "HSE06+SOC single point with band energies, 4 runs (6 atoms, 108 k-points): from 6.0 min (bands at 3 k-points) to 8.1 min (bands at 6 k-points) on 16 vCPUs (Intel Xeon), summing to 29 min.", "Together these used 7.9 vCPU-hours."]}}